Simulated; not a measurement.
{"formula": "HfB2", "space_group": "P6/mmm", "property": "phonon-limited electrical resistivity", "method": {"name": "Harmonic phonons and their coupling to the electrons by linear response in PBEsol, with spin–orbit coupling, and then the Boltzmann equation, whose result our own script scales to the converged plasma energy", "program": "dft", "known_error": "In our tests on 16 heavy metals it gave 0.6 to 1.3 times the measured resistivities, and typically 0.85 times."}, "notes": ["The mesh of phonons stands for a supercell 13 Å wide. The electrons' smearing of 0.4 eV, with which the phonons were calculated, can hide a weak charge-density wave. For the sums over the Fermi surface, the phonons and their coupling were interpolated onto a much denser mesh.", "The resistivity that is given without an axis is the inverse of the conductivity's mean over directions, the mean free path is a mean too, and the plasma energy a root mean square.", "The wire is a square one along the best of three directions at right angles, whose walls scatter every electron diffusely. Wires in other directions may differ: in our two tests on cubic metals, they gave up to 7% more in NiAl, and about twice as much in ReO₃.", "In our tests on 19 superconductors, which were without spin–orbit coupling, λ in PBEsol missed the value inferred from experiment by a factor of 1.4 on average.", "It's in PBEsol since the DFT code's linear response in r²SCAN doesn't take spin–orbit coupling."], "caution": "Some of these results are doubtful; see the notes after them.", "structure": {"cell": {"a": 3.136, "c": 3.479}, "sites": [["Hf", "1a", 0, 0, 0], ["B", "2d", "1/3", "2/3", 0.5]], "relaxed_in": "r²SCAN", "starting_structure": "a measured one from the Crystallography Open Database"}, "values": {"resistivity_300K_microohm_cm": 5.3, "resistivity_by_axis_300K_microohm_cm": {"a": 5.0, "c": 6.1}, "resistivity_rise_300K_percent_per_K": 0.5, "resistivity_77K_microohm_cm": 0.43, "resistivity_of_8nm_wire_along_best_of_three_axes_300K_microohm_cm": 28, "current_weighted_mean_free_path_300K_nm": 47, "drude_lifetime_300K_fs": 46, "electronic_thermal_conductivity_by_wiedemann_franz_300K_W_per_m_K": 140, "plasma_energy_eV": 4.5, "plasma_energy_by_axis_eV": {"a": 4.6, "c": 4.3}, "root_mean_square_fermi_speed_1e6_m_per_s": 0.93, "states_of_both_spins_at_fermi_level_per_eV_per_atom": 0.09, "electron_phonon_coupling_lambda": 0.12, "transport_electron_phonon_coupling": 0.13, "phonon_energy_below_which_half_of_the_transport_coupling_lies_meV": 26, "phonon_energy_below_which_half_of_the_resistivity_at_77K_lies_meV": 21}, "measured": ["Measured: resistivity 9.09 μΩ cm.", "Measured: resistivity 10 μΩ cm.", "Measured: resistivity 10.6 μΩ cm (298 K).", "Measured: resistivity 11 μΩ cm."], "ground_state": {"method": "r²SCAN", "program": "dft", "energy_above_hull_meV_per_atom": 0, "magnetic_order": "none"}, "notes_on_the_results": {"notes": ["The values aren't for the structure given, but for the one to which it relaxes again in PBEsol without spin–orbit coupling, where its volume is 1.5% smaller.", "In μΩ cm, the resistivity is 1207 times the transport coupling, λ_tr, over the square of the plasma energy in eV, times 0.72 for how fully 300 K excites the phonons, and times 0.97 for the rest: the current favours the states that scatter least, and the bands change within kT of the Fermi level. The rise with temperature and the value at 77 K are by Ziman's formula, which at 77 K lay 10 to 80% above the full Boltzmann equation in our tests.", "The mean free path isn't scaled to the converged plasma energy, and its convergence with the mesh for the Fermi surface wasn't checked. With an eighth of the points on the mesh for the Fermi surface, the resistivity comes out 16% lower, and changes by up to 16% along single directions, and the wire's differs by 22%. That is usually mostly the coarser mesh's own error, and no error bar. The full mesh's density of states is within 3% of the converged one. The phonons' own mesh wasn't refined."]}, "run_times": {"this_property": ["PBEsol single point (3 atoms, 448 k-points): 5 s on 4 vCPUs (AMD EPYC).", "PBEsol relaxation, 2 runs (3 atoms, 5 steps): 6 s (1,584 k-points) and 11 s (8,379 k-points) on 4 vCPUs (AMD EPYC).", "PBEsol+SOC DFPT electron–phonon coupling with its ground state, Boltzmann resistivity and Eliashberg equations (3 atoms, 12×12×12 k-mesh, 4×4×4 q-mesh, 32×32×32 fine k- and q-mesh): 49 min on 60 vCPUs (Intel Xeon).", "Together these used 49 vCPU-hours."]}}